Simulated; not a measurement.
{"formula": "YZnIn6", "space_group": "P4/mmm", "property": "plasma frequency and Fermi velocity", "method": {"name": "r²SCAN", "program": "The DFT code and BoltzTraP2 26.3.1", "known_error": "In our tests on 28 metals, its plasma frequencies missed the measured ones by 13% in the median and were mostly too high, most of all in the magnets Fe and FeSn, at 1.7 and 2.6 times the measured."}, "notes": ["BoltzTraP2 interpolated the bands from 1760 irreducible k-points. The sums over the Fermi surface are at 300 K, without spin–orbit coupling. The plasma frequency is Drude's, unscreened. All electrons are taken to have one mean free path λ, which isn't calculated. Correlations that make electrons heavier are left out."], "values": {"plasma_frequency_eV": 6.01, "rms_fermi_velocity_1e5_m_per_s": 8.41, "resistivity_times_mean_free_path_1e-16_ohm_m2": 12.0, "lowest_plasma_frequency_eV": 5.82, "highest_plasma_frequency_eV": 6.38, "resistivity_times_mean_free_path_along_best_axis_1e-16_ohm_m2": 11.2, "resistivity_times_mean_free_path_along_worst_axis_1e-16_ohm_m2": 12.4}, "structure": {"cell": {"a": 6.672, "c": 4.336}, "sites": [["Y", "1a", 0, 0, 0], ["Zn", "1c", 0.5, 0.5, 0], ["In", "2f", 0, 0.5, 0], ["In", "4k", 0.2639, 0.2639, 0.5]], "relaxed_in": "r²SCAN", "starting_structure": "a calculated one from the Alexandria database"}, "ground_state": {"method": "r²SCAN", "program": "dft", "energy_above_hull_meV_per_atom": 92, "magnetic_order": "none"}, "notes_on_the_results": {"notes": ["The plasma frequency is 5.82 eV in the ab plane and 6.38 along c, with a root mean square of 6.01. On their own k-mesh, these sums have 0.47 states per eV and atom at the Fermi level.", "The resistivity times λ is 12.4 × 10⁻¹⁶ Ω m² in the ab plane and 11.2 along c, with a harmonic mean of 12.0."]}, "run_times": {"this_property": ["r²SCAN single point with band energies, 2 runs (8 atoms, 216 k-points): 16 s (bands at 48 k-points) and 23 s (bands at 117 k-points) on 4 vCPUs (Intel Xeon).", "r²SCAN single point with band energies, 7 runs (8 atoms, 216 k-points): from 8 s (bands at 320 k-points) to 44 s (bands at 1,760 k-points) on 16 vCPUs, summing to 2.0 min.", "BoltzTraP2, band interpolation and Boltzmann transport, 5 runs (8 atoms, 6 bands): from 8 s (117 irreducible k-points) to 28 s (1,760 irreducible k-points) on 4 vCPUs (AMD EPYC), summing to 67 s.", "Together these used 40 vCPU-minutes."]}}